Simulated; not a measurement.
{"formula": "CaO2", "space_group": "I4/mmm", "property": "point defect", "of": {"defect": "O vacancy"}, "method": {"name": "r²SCAN supercell at one k-point, searched from several starting structures in PBEsol, corrected for its size, and set against HSE06's band edges", "program": "VASP 6.6.1, with our DFT code for the band edges and the permittivity, and pydefect 0.10.1 for the correction", "known_error": "Seven anion vacancies' levels were 0.6 eV from measured ones on average; formation energies were 0.5 eV off for Schottky and Frenkel pairs, nearly all in halides, and a like calculation of neutral oxygen vacancies was 0.8 eV off."}, "notes": ["The remaining notes are on the crystal's structure and ground state.", "A real form can lie above another if it is made at high pressure or temperature. DFT can also misrank two forms, as r²SCAN puts rutile above anatase, and hcp Co above bcc.", "The gap in r²SCAN is typically 20 to 30% too narrow, by our tests."], "caution": "Some of these results are doubtful; see the notes after them.", "values": {"stable_charges": null, "transition_levels": null, "formation_energy_with_fermi_level_at_valence_band_top_eV": null, "formation_energy_with_fermi_level_in_mid_gap_eV": null}, "structure": {"cell": {"a": 3.268, "c": 6.735}, "sites": [["Ca", "2a", 0, 0, 0], ["O", "4e", 0, 0, 0.389]], "relaxed_in": "r²SCAN", "starting_structure": "a calculated one from the Materials Project"}, "ground_state": {"method": "r²SCAN", "program": "our DFT code", "energy_above_hull_meV_per_atom": 80, "magnetic_order": "none"}, "notes_on_the_results": {"notes": ["Charges from +2 to −2 were calculated, in a supercell of 60 atoms whose images lie 9.9 Å apart. There, at one mean-value k-point, away from Γ, VASP relaxed three defect structures with PBEsol, and then, with r²SCAN, the best at each charge that the defect held. A relaxation stops, often at its first step in the second functional, once it is predicted to gain under 4 meV more in the first or 8 meV in the second, and that gain is counted. One that runs out of steps may have up to 50 meV left. The size correction (after Kumagai and Oba) uses a static permittivity of 11 to 28 by axis.", "The band edges are HSE06's, by our DFT code, 5.0 eV apart. Aligned by the mean electrostatic potential, HSE06's valence-band top lies 0.83 eV below r²SCAN's, and its conduction-band bottom 0.61 eV above r²SCAN's, whose gap is 3.60 eV with the supercell's settings. Unless it is said below, a deep level stays put while those edges move, so its depth changes by that edge's shift.", "The defect's levels aren't settled, since at a charge of 0 and −2 the whole cell rearranged. Started from the same rearrangement, the perfect supercell falls by 1.00 eV in PBEsol, so at the search's rough settings the crystal itself isn't stable.", "These further numbers aren't settled. States at a charge of 0 and −2 aren't counted, since the whole cell rearranged. If they are counted, then by r²SCAN's own states, at 0 and −2, (0/−2) lies 1.95 eV above the valence-band top. A rearranged cell's energy may include the 1.00 eV that the perfect supercell gains too. The formation energy in mid-gap is then −1.23 eV, under the conditions of growth that favour the defect most.", "The remaining notes are on the crystal's structure and ground state.", "The crystal lies 80 meV per atom above another structure of this formula, one from OQMD in space group C2/c."]}, "run_times": {"this_property": ["Our DFT code, r²SCAN single point (3 atoms, 245 k-points): 4 s on 4 vCPUs (AMD EPYC).", "Our DFT code, HSE06 single point with band energies (3 atoms, 128 k-points, bands at 3 k-points): 8 s on 16 vCPUs (AMD EPYC).", "Our DFT code, r²SCAN single point with band energies (3 atoms, 600 k-points, bands at 4 k-points): 5 s on 4 vCPUs (AMD EPYC).", "Our DFT code, r²SCAN DFPT Γ-point phonons, permittivity and Born charges with their ground state (3 atoms, 245 k-points, 245-point k-mesh for the density and further k-points of its own for the field's response): 9 s on 4 vCPUs (AMD EPYC).", "pydefect, finite-size charge corrections, 3 runs: 2 s each on 4 vCPUs (AMD EPYC), summing to 6 s.", "Its runs, timed or not, include those on the perfect crystal, and any on an element, but not those behind its hull of competing phases."]}}